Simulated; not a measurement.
{"formula": "AgIn4SbSe8", "space_group": "R3m", "property": "band gap", "method": {"name": "HSE06, without phonons or spin–orbit coupling, but for the values that name the coupling", "program": "dft", "known_error": "In our tests HSE06 closed several narrow gaps, of up to 0.3 eV, and an optical one of 0.75 eV. A zero can also be false where the real crystal has a lower symmetry."}, "notes": ["The calculation keeps the crystal's symmetry, so it could miss a gap that needs orbitals or charges to order, or atoms to pair.", "The remaining notes are on the crystal's structure and ground state.", "r²SCAN+rVV10 puts Cu's and Ag's filled d levels too high, so such a compound's gap is typically 0.6 to 1.1 eV too narrow, and can close."], "structure": {"cell": {"a": 8.111, "c": 19.74}, "sites": [["Ag", "3a", 0, 0, 0], ["In", "3a", 0, 0, 0.2484], ["In", "9b", 0.1738, 0.8262, 0.4584], ["Sb", "3a", 0, 0, 0.6333], ["Se", "3a", 0, 0, 0.3844], ["Se", "3a", 0, 0, 0.8687], ["Se", "9b", 0.1594, 0.8406, 0.7139], ["Se", "9b", 0.1739, 0.8261, 0.2025]], "relaxed_in": "r²SCAN+rVV10", "starting_structure": "a calculated one from the Alexandria database"}, "values": {"band_gap_eV": 0.0, "band_gap_with_spin_orbit_eV": 0.0}, "ground_state": {"method": "r²SCAN+rVV10", "program": "dft", "energy_above_hull_meV_per_atom": 25, "band_gap_eV": 0.0, "band_gap_with_spin_orbit_eV": 0.0, "magnetic_order": "none"}, "notes_on_the_results": {"notes": ["The valence and conduction bands overlap, by at least 0.10 eV.", "When HSE06 is made self-consistent with spin–orbit coupling, any gap is still under 0.05 eV."]}, "run_times": {"this_property": ["HSE06 single point with band energies (14 atoms, 50 k-points, bands at 4 k-points): 82 s on 16 vCPUs (AMD EPYC).", "HSE06 single point (14 atoms, 50 k-points): 35 s on 16 vCPUs (AMD EPYC).", "HSE06+SOC single point with band energies (14 atoms, 50 k-points, bands at 1 k-point): 8.9 min on 16 vCPUs (AMD EPYC).", "Together these used 2.9 vCPU-hours."]}}